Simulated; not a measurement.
{"compound": "Al(iPr-guan)3", "formula": "C27H60AlN9", "g_per_mol": 537.8, "ligands_with_charges_guessed_from_their_bond_lengths": {"iPr-guan": "CC(C)N=C(N(C)C)[N-]C(C)C, bound by 2 N in the start"}, "crystal": "This packing is hypothetical. The start is the measured structure of In(iPr-guan)3 (at 120 K, Barry et al., 2011, doi:10.1039/c1dt10877h; COD 7016836), with its In replaced by Al. A real crystal of the compound, if there is one, may pack or join in another way, which would probably make it less volatile. As it's used here, it's in P-1 and is made of molecules, with 2 C27H60AlN9 in a primitive cell.", "method": "Plane-wave PAW DFT in VASP 6.6.1, at 520 eV, without spin–orbit coupling. rev-vdW-DF2 relaxed the crystal, with its cell and in its starting symmetry unless a mode at Γ proved clearly unstable, and the free molecule. r²SCAN-D4, r²SCAN+rVV10 and, in all but the dearest crystals, PBE0-D4 are single points on those structures. The compound is taken to stay this crystal and to evaporate whole: melting, other crystal forms, the loss of a ligand and decomposition weren't calculated, so a value doesn't show that it can be sublimed. Each molecule is in a cube that keeps it over 9 Å from its images, with a dipole correction. The crystal's k-mesh is 2×2×1 for its energies, in a primitive cell of 10.4×10.8×16.1 Å, and repeats over at least 10.5 Å for its relaxation. PBE0's exact exchange is cut off at 7 Å in both phases. No larger or smaller molecule was tried in the vapour. Every method shares rev-vdW-DF2's harmonic vibrations. The crystal has no thermal expansion or disorder, which overstates the entropy of sublimation and the pressure. The gas is ideal, with one conformer and any mirror image. Above its melting point the real pressure is the liquid's, which is lower. The vibrations come from finite differences, of 0.015 Å in the gas and 0.015 Å in the crystal, in a cell of 194 atoms at one k-point, with Phonopy and no dipole–dipole correction. Imaginary modes count as real, and none as under 8 cm⁻¹. By our own approximation, each group that can turn has a weak further spring, so that its entropy tends to a free rotor's and doesn't grow without limit.", "known_errors": ["In a check against measurements, rev-vdW-DF2 met our marks for enthalpies and temperatures, but missed our mark for changes between like compounds. They're mostly halides, carbonyls, cyclopentadienyls and β-diketonates, with no amide or alkoxide. Some vibrations, single points and gases' shapes were redone after its first scores.", "On 69 measured crystals the enthalpy's mean error was 13% in rev-vdW-DF2, 13% in r²SCAN-D4, 19% in r²SCAN+rVV10 and 11% in PBE0-D4, with biases of +8%, +3%, +17% and +3%. Part of that is the measurements', as two of one compound differ by 13% on average, in the 39 that have several. In rev-vdW-DF2 the change between 92 like pairs was off by 14 kJ/mol (81% of its mean size), with the right sign in 40 of the 53 changes of 10 kJ/mol or more.", "On 29, the kelvins at which a measured pressure is reached were off by 8%, 12%, 8% and 12%, in that order of methods, and the pressures by a mean 1.0, 1.6, 1.0 and 1.7 powers of ten. For the 16 metal-organics, hypothetical packings included, log10 of the calculated pressure over the measured one averaged +1.2, +1.9, +0.1 and +2.4, and 9 M(acac)3's entropies of sublimation were 12 to 20% too high, which r²SCAN+rVV10's high enthalpies offset.", "Hypothetical packings were off by 24% in 25 enthalpies and 15% in 6 temperatures, in rev-vdW-DF2. The worst temperature, ZrBr4's, was off by -44%.", "A second DFT program, our DFT code, repeated 44 early crystals' static energies on the same structures. It differed by a mean 1.5% in r²SCAN+rVV10, but was always lower in rev-vdW-DF2: by 4 to 7% for compounds with carbon, and by up to 18% for halides.", "In small crystals, 680 eV (six tested) or finer grids (five) moved the static energies by 0.6% at most. Another 3 Å on the least vacuum and the mesh's least repeat (eleven) moved them by up to 0.3%, or 2% in SbI3. A larger cell for the vibrations moved six crystals' entropies by up to 1.6%, and their lowest optical modes by up to 7%, but in 39 whose first cell had forces of over 0.04 eV/Å it moved the entropy by up to 6%, and in 17 of those a low mode by 10 to 58%. ", "For a random 30 early molecules of over 35 atoms, a longer search of the gas's shapes, from another seed, gained at most 0.6 kJ/mol (0.3% of the static energy). "], "spin": {"net_unpaired_electrons": "0", "about": "No other spin of the crystal's own molecule was calculated."}, "sublimation": [{"change": "Al(iPr-guan)3, crystal → Al(iPr-guan)3, gas", "static_energy_kJ_per_mol": {"rev-vdW-DF2": 150.5, "r²SCAN-D4": 130.4, "r²SCAN+rVV10": 157.0, "PBE0-D4": 120.1, "range": "36.9 kJ/mol, 26% of their mean size"}, "enthalpy_at_298_K_kJ_per_mol": {"rev-vdW-DF2": 147.0, "r²SCAN-D4": 126.9, "r²SCAN+rVV10": 153.5, "PBE0-D4": 116.6, "range": "36.9 kJ/mol, 27% of their mean size"}, "entropy_at_298_K_and_1_bar_J_per_mol_K": 234, "zero_point_change_kJ_per_mol": -3.2}], "vapour_pressure_over_the_crystal": {"°C": [25, 200, 250, 300], "log10_Pa": {"r²SCAN-D4": [-5.0, 3.2, 4.5, 5.5], "r²SCAN+rVV10": [-9.7, 0.2, 1.8, 3.1], "PBE0-D4": [-3.2, 4.3, 5.5, 6.5]}, "K_at_which_it_is_133_Pa_(1_Torr)": {"rev-vdW-DF2": 512, "r²SCAN-D4": 440, "r²SCAN+rVV10": 535, "PBE0-D4": 404, "range": "131 K, 28% of their mean size"}}, "parts_of_the_first_static_energy_kJ_per_mol": {"parting_the_rigid_molecules_in_rev-vdW-DF2": 156.6, "their_relaxing_in_the_gas_in_rev-vdW-DF2": -6.1, "the_D4_term_of_r²SCAN-D4": 97.1, "the_D4_term_of_PBE0-D4": 145.7}, "in_rev-vdW-DF2": {"mean_bonds_Å": {"relaxed_crystal": {"Al–N": 2.037}, "gas": {"Al–N": 2.036}}, "crystal": {"density_g_per_cm3": 1.111, "short_contacts_between_molecules_Å": {"H···H": 2.17, "C···H": 2.83, "C···C": 3.64}, "lowest_optical_modes_at_Γ_cm-1": "25 28 33 38 43 47 51 53 57 58 58 59", "space_group": "P-1", "hall_symbol": "-P 1", "cell_Å_and_degrees": [10.386, 10.809, 16.112, 91.426, 95.766, 116.309], "fractional_sites": "Al 0.3213 0.1308 0.2543; N 0.6798 0.3115 0.4019; N 0.2163 0.3333 0.0890; N 0.0694 0.7449 0.2768; N 0.5407 0.2333 0.2651; N 0.4181 0.1883 0.3746; N 0.2761 0.1503 0.1314; N 0.2732 0.2919 0.2325; N 0.1226 0.9883 0.2778; N 0.2928 0.9305 0.2456; C 0.5498 0.2462 0.3489; C 0.2541 0.2608 0.1495; C 0.1581 0.8847 0.2663; C 0.8062 0.2923 0.3892; C 0.6994 0.4021 0.4747; C 0.2902 0.3752 0.0155; C 0.1147 0.3890 0.0990; C 0.0285 0.6422 0.2069; C 0.9761 0.7016 0.3424; C 0.6100 0.4055 0.1581; C 0.7153 0.2396 0.1694; C 0.3010 0.9971 0.4656; C 0.3234 0.2322 0.5010; C 0.3560 0.0801 0.0059; C 0.1241 0.9202 0.0541; C 0.1707 0.4118 0.3177; C 0.4374 0.4990 0.3286; C 0.9254 0.0308 0.2038; C 0.9488 0.0209 0.3589; C 0.4039 0.8127 0.1646; C 0.5145 0.9183 0.3081; C 0.6579 0.3233 0.2193; C 0.3952 0.1524 0.4606; C 0.2281 0.0732 0.0493; C 0.2959 0.4262 0.2689; C 0.9725 0.9649 0.2764; C 0.3707 0.8461 0.2508; H 0.7789 0.2107 0.3393; H 0.8451 0.2600 0.4473; H 0.8969 0.3881 0.3731; H 0.6036 0.4194 0.4776; H 0.7932 0.5042 0.4714; H 0.7209 0.3600 0.5337; H 0.3739 0.3400 0.0142; H 0.3434 0.4897 0.0160; H 0.2140 0.3338 0.9571; H 0.0545 0.3461 0.1518; H 0.0355 0.3597 0.0418; H 0.1683 0.5035 0.1085; H 0.1081 0.6791 0.1623; H 0.0221 0.5440 0.2289; H 0.9211 0.6205 0.1732; H 0.8595 0.6624 0.3189; H 0.0066 0.7874 0.3899; H 0.9889 0.6168 0.3735; H 0.5703 0.4711 0.1892; H 0.5224 0.3333 0.1114; H 0.7015 0.4721 0.1255; H 0.7608 0.1849 0.2101; H 0.8004 0.3075 0.1328; H 0.6266 0.1620 0.1253; H 0.2893 0.9738 0.5313; H 0.3476 0.9342 0.4381; H 0.1932 0.9666 0.4314; H 0.3886 0.3450 0.5019; H 0.3068 0.2059 0.5660; H 0.2170 0.2048 0.4654; H 0.4146 0.0335 0.0440; H 0.4340 0.1867 0.9965; H 0.3168 0.0216 0.9442; H 0.0298 0.9066 0.0853; H 0.1805 0.8692 0.0895; H 0.0849 0.8688 0.9904; H 0.0644 0.3546 0.2800; H 0.1823 0.5145 0.3388; H 0.1712 0.3548 0.3734; H 0.5335 0.5198 0.2973; H 0.4363 0.4337 0.3800; H 0.4480 0.5986 0.3551; H 0.9385 0.9930 0.1429; H 0.8103 0.0059 0.2036; H 0.9904 0.1440 0.2107; H 0.9731 0.9714 0.4132; H 0.8361 0.0045 0.3573; H 0.0201 0.1330 0.3689; H 0.3060 0.7575 0.1193; H 0.4620 0.7482 0.1701; H 0.4738 0.9094 0.1381; H 0.4991 0.9433 0.3718; H 0.5850 0.0158 0.2827; H 0.5694 0.8512 0.3119; H 0.7476 0.3988 0.2645; H 0.5009 0.1794 0.4977; H 0.1691 0.1182 0.0095; H 0.3025 0.4952 0.2182; H 0.9002 0.8524 0.2672; H 0.3026 0.7476 0.2773"}, "gas": {"Al(iPr-guan)3": {"search": "The learned potential OrbMol-v2 relaxed 40 shaken starts, with any groups turned, and no other isomer tried. DFT relaxed the shape that it has in the crystal's start, and the potential's lowest. They ended within 0.3 kJ/mol.", "ligand_atoms_at_bonding_distance": "Al has 6 N", "dipole_D": 0.03, "symmetry_within_0.3_Å": {"symmetry_number": 6, "is_chiral": true}, "lowest_modes_cm-1": "49 49 57 57 74 74 81 81 84 84 87 89", "structure_Å": "Al 0.000 0.000 0.000; N -2.718 -2.716 -0.330; N 2.575 -0.187 2.865; N 0.143 2.904 -2.535; N -0.415 -1.973 -0.279; N -1.990 -0.430 -0.013; N 1.961 -0.155 0.524; N 0.318 -0.011 2.011; N -0.104 2.011 -0.298; N 0.230 0.558 -1.944; C -1.734 -1.733 -0.211; C 1.643 -0.119 1.828; C 0.091 1.852 -1.617; C -2.677 -3.743 -1.350; C -3.861 -2.790 0.556; C 3.667 -1.138 2.873; C 2.526 0.687 4.018; C 1.151 2.987 -3.571; C -0.807 3.996 -2.525; C 1.152 -3.366 1.056; C 0.867 -3.790 -1.377; C -3.221 1.298 -1.308; C -3.934 0.725 1.004; C 3.915 -1.116 -0.662; C 3.349 1.288 -0.949; C -1.009 0.905 3.895; C -1.388 -1.430 3.130; C 1.141 3.199 1.495; C -1.214 3.815 0.990; C 1.376 -0.539 -3.851; C -1.032 -0.989 -3.425; C 0.150 -3.310 -0.104; C -3.300 0.163 -0.278; C 3.313 0.113 0.037; C -0.330 -0.330 3.282; C 0.095 3.292 0.377; C 0.071 0.072 -3.314; H -1.838 -3.570 -2.032; H -3.610 -3.717 -1.947; H -2.582 -4.760 -0.921; H -3.776 -2.041 1.349; H -3.901 -3.788 1.033; H -4.819 -2.636 0.021; H 3.586 -1.818 2.020; H 3.628 -1.746 3.798; H 4.658 -0.642 2.840; H 1.733 1.431 3.898; H 3.487 1.228 4.119; H 2.354 0.132 4.961; H 1.880 2.179 -3.459; H 0.715 2.935 -4.588; H 1.694 3.949 -3.489; H -0.325 4.971 -2.314; H -1.585 3.818 -1.777; H -1.298 4.074 -3.515; H 0.703 -3.051 2.007; H 1.995 -2.696 0.842; H 1.537 -4.392 1.176; H 0.201 -3.818 -2.252; H 1.283 -4.800 -1.233; H 1.699 -3.108 -1.610; H -4.228 1.703 -1.503; H -2.791 0.964 -2.261; H -2.588 2.103 -0.914; H -4.063 -0.042 1.782; H -4.922 1.163 0.790; H -3.291 1.517 1.417; H 3.297 -1.383 -1.534; H 3.963 -1.996 -0.003; H 4.935 -0.902 -1.019; H 2.948 2.210 -0.510; H 2.743 1.041 -1.831; H 4.384 1.479 -1.274; H -0.304 1.730 4.074; H -1.487 0.651 4.855; H -1.789 1.274 3.212; H -0.969 -2.354 2.712; H -2.181 -1.082 2.456; H -1.835 -1.664 4.110; H 2.113 2.847 1.125; H 1.285 4.187 1.963; H 0.794 2.493 2.261; H -2.008 3.949 0.241; H -1.051 4.783 1.491; H -1.580 3.099 1.743; H 2.211 0.176 -3.843; H 1.242 -0.896 -4.885; H 1.664 -1.399 -3.227; H -2.003 -0.616 -3.073; H -0.763 -1.860 -2.814; H -1.143 -1.312 -4.473; H -0.669 -4.016 0.130; H -3.967 -0.616 -0.693; H 3.955 0.382 0.897; H 0.436 -0.702 3.989; H 0.462 4.032 -0.360; H -0.218 0.920 -3.963"}}}, "run_times": ["r²SCAN single point on a molecule, to choose its spin, in VASP (97 atoms): 75 s on 32 vCPUs (Intel Xeon).", "rev-vdW-DF2 relaxation of a crystal and its cell in VASP (194 atoms): 947 s on 16 vCPUs (Intel Xeon).", "rev-vdW-DF2 force constants of a crystal by finite differences in VASP, 8 runs (194 atoms): 4,431 to 5,486 s each on 16 vCPUs (AMD EPYC, Intel Xeon).", "phonons and free energies from the force constants, in Phonopy (194 atoms): 6 s on 4 vCPUs (Intel Xeon).", "single points on a crystal, up to r²SCAN+rVV10, in VASP (194 atoms): 977 s on 16 vCPUs (AMD EPYC).", "single points on a crystal, up to PBE0, in VASP (194 atoms): 8,522 s on 16 vCPUs (AMD EPYC).", "rev-vdW-DF2 single point on a molecule in its crystal's shape, in VASP (97 atoms): 157 s on 32 vCPUs (AMD EPYC).", "a search of a molecule's shapes, with the learned potential OrbMol-v2 (97 atoms): 464 s on 8 vCPUs (Intel Xeon).", "rev-vdW-DF2 relaxation of a molecule in VASP, 2 runs (97 atoms): 683 to 749 s each on 32 vCPUs (Intel Xeon).", "rev-vdW-DF2 force constants of a molecule by finite differences in VASP, 6 runs (97 atoms): 1,036 to 1,299 s each on 32 vCPUs (AMD EPYC).", "single points on a molecule, up to r²SCAN+rVV10, in VASP (97 atoms): 695 s on 32 vCPUs (AMD EPYC).", "single points on a molecule, up to PBE0, in VASP (97 atoms): 541 s on 32 vCPUs (AMD EPYC)."]}